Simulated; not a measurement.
{"formula": "Na2LiMn(CO3)(PO4)", "space_group": "P2_1/m", "property": "relaxed structure and formation energy", "method": {"name": "r²SCAN+U (U = 1.7 eV on Mn)", "program": "dft", "known_error": "On oxides and halides with a U in our tests, it missed measured formation enthalpies by 0.03 eV per atom and volumes by 1% on average. Its competing phases and elements may have used any of our builds. Put on one zero, their energies agreed within 0.13 meV per atom in nine of ten, but about one magnetic run in fifty ended in another state."}, "notes": ["A learned potential took the relaxation's first steps, and DFT finished it. No distortion of lower symmetry was looked for, except any that an order of spins or orbitals brings, so the crystal may be unstable against one.", "The hull is built from a list of measured and predicted phases of these elements, in the same method. Most of those were relaxed by a learned potential and then loosely by DFT, which in a few left the potential's cell as it was.", "The energies of the metals with a U, and of O₂, F₂ and Cl₂, each have a shift that is fitted to measured formation enthalpies.", "A label such as O1 counts that element's sites, in the structure's order.", "Its gap is called direct or indirect in the zone of the magnetic cell, which is twice as large as the crystal's primitive cell and folds its bands.", "In our tests on oxides of divalent Mn or Ni, the gap in r²SCAN with a U was mostly too narrow, by up to 1.8 eV.", "r²SCAN+U can choose the wrong magnetic order, or give one to a crystal that really has none."], "structure": {"cell": {"a": 5.16, "b": 6.767, "c": 8.788, "beta": 93.99}, "sites": [["Na", "4f", 0.2154, 0.0063, 0.2484], ["Li", "2e", 0.3773, 0.25, 0.8754], ["Mn", "2e", 0.7038, 0.25, 0.3628], ["C", "2e", 0.7306, 0.25, 0.0581], ["P", "2e", 0.2157, 0.25, 0.5918], ["O", "2e", 0.3195, 0.25, 0.4321], ["O", "2e", 0.4941, 0.25, 0.0993], ["O", "2e", 0.7679, 0.25, 0.9154], ["O", "2e", 0.9152, 0.25, 0.574], ["O", "2e", 0.9213, 0.25, 0.16], ["O", "4f", 0.3106, 0.0692, 0.6877]], "relaxed_in": "r²SCAN+U (U = 1.7 eV on Mn)", "before_relaxation": {"source": "a calculated one from the Materials Project", "space_group": "P2_1/m", "cell": {"a": 5.294, "b": 6.883, "c": 8.851, "beta": 94.29}, "sites": [["Na", "4f", 0.2143, 0.0036, 0.2529], ["Li", "2e", 0.3783, 0.25, 0.8765], ["Mn", "2e", 0.7032, 0.25, 0.3581], ["C", "2e", 0.738, 0.25, 0.0568], ["P", "2e", 0.2174, 0.25, 0.591], ["O", "2e", 0.3276, 0.25, 0.4333], ["O", "2e", 0.5072, 0.25, 0.1014], ["O", "2e", 0.7678, 0.25, 0.9131], ["O", "2e", 0.9219, 0.25, 0.568], ["O", "2e", 0.9296, 0.25, 0.1571], ["O", "4f", 0.3071, 0.0703, 0.6885]]}}, "values": {"formation_energy_eV_per_atom": -2.256, "energy_above_hull_meV_per_atom": 30, "band_gap_eV": 4.15, "gap_is_direct": false, "least_direct_gap_eV": 4.19, "density_g_per_cm3": 2.85, "volume_Å3_per_atom": 11.77, "magnetic_order": "antiferromagnetic", "kind_of_order_is_decided_in_this_method": true, "net_moment_μB_per_formula_unit": 0.0, "dimensions_of_bonding": 3, "is_polar": false, "nearest_neighbours_Å": {"C–O": 1.28, "P–O": 1.54, "Li–O": 2.02, "Mn–O": 2.09, "Na–O": 2.26}, "neighbours": {"Na": "7 O at 2.26 to 2.86 Å", "Li": "4 O (2 at 2.02 and 2 at 2.06 Å) [LiO₄, with angles of 67, 73, 104 and 143°]", "Mn": "6 O (5 at 2.09 to 2.21 and 1 at 2.49 Å) [MnO₆ octahedron, uneven bonds, angles 57 to 118°]", "C": "3 O (2 at 1.28 and 1 at 1.30 Å)", "P": "4 O (1 at 1.54 and 3 at 1.55 Å)", "O1 and O4": "1 P at 1.54 to 1.55 Å, 1 Mn at 2.09 to 2.11 Å and 2 Na at 2.34 to 2.46 Å", "O2": "1 C at 1.30 Å, 1 Li at 2.02 Å, 1 Mn at 2.49 Å and 2 Na at 2.60 Å", "O3": "1 C at 1.28 Å, 1 Li at 2.02 Å and 2 Na at 2.26 Å", "O5": "1 C at 1.28 Å, 1 Mn at 2.17 Å and 2 Na at 2.34 Å", "O6": "1 P at 1.55 Å, 1 Li at 2.06 Å, 1 Mn at 2.21 Å and 2 Na at 2.52 and 2.86 Å"}, "shortest_distances_of_other_pairs_Å": {"Mn–C": 2.69, "Na–Li": 2.99, "Na–Mn": 3.12, "Na–Na": 3.3, "Li–Mn": 3.99}, "lowest_mixture_of_other_formulas": [{"formula": "Na3Mn(CO3)(PO4)", "space_group": "P2_1/m", "share_of_atoms": 0.667, "formation_energy_eV_per_atom": -2.254, "structure_is_from": "the Materials Project"}, {"formula": "Li3PO4", "space_group": "Pmn2_1", "share_of_atoms": 0.205, "formation_energy_eV_per_atom": -2.662, "structure_is_from": "the Materials Project"}, {"formula": "MnCO3", "space_group": "R-3c", "share_of_atoms": 0.128, "formation_energy_eV_per_atom": -1.855, "structure_is_from": "the Materials Project"}], "energy_above_that_mixture_meV_per_atom": 30}, "notes_on_the_results": {"notes": ["Through its 7 O, Na shares faces with 1 Na and 1 Mn, edges with 1 Na, 1 Li, 1 Mn and 1 P, and corners with 2 Na, 2 Li, 1 Mn, 3 C and 2 P. Through its 4 O, Li shares edges with 2 Na, 1 C and 1 P, and corners with 4 Na and 3 Mn. Through its 6 O, Mn shares faces with 2 Na, edges with 2 Na and 1 C, and corners with 2 Na, 3 Li and 4 P. Through its 3 O, C shares edges with 1 Li and 1 Mn, and corners with 6 Na. Through its 4 O, P shares edges with 2 Na and 1 Li, and corners with 4 Na and 4 Mn.", "The formation energy is relative to bcc Na, bcc Li, Mn's fitted energy, graphite, black P (measured enthalpies usually start from red P or else from white P, which lies higher) and O₂'s fitted energy.", "Another structure of this formula, one from the Materials Project in space group P1, lies 7 meV per atom below the crystal. That structure has a formation energy of −2.264 eV per atom and 11.5 Å³ per atom, and is listed with 26 atoms in its primitive cell. On its own mesh of k-points, that structure's gap is 3.7 eV in r²SCAN+U (a full calculation may find another magnetic order, and a gap that differs by about 1 eV).", "Occupations of the d shells' natural orbitals, out of 1 for each spin, with U = 1.7 eV on Mn: Mn, majority 1.00 × 3, 0.99 × 2 and minority 0.08 × 2, 0.03 × 2, 0.02."]}, "run_times": {"relaxation_and_ground_state": ["The learned potential PET-OMat, first guess at the structure, which DFT may not use (26 atoms): 16 s on 4 vCPUs (AMD EPYC).", "r²SCAN+U single point, 15 runs (spin-polarised): from 5 s (26 atoms, 36 k-points, light settings) to 74 s (52 atoms, 72 k-points) on 16 vCPUs, summing to 4.3 min.", "r²SCAN+U single point (26 atoms, 32 k-points, spin-polarised, light settings): 24 s on 4 vCPUs (Intel Xeon).", "r²SCAN+U relaxation (26 atoms, 36 k-points, spin-polarised, 7 steps): 19 s on 16 vCPUs (Intel Xeon).", "r²SCAN+U single point with band energies, 2 runs (52 atoms, 72 k-points, spin-polarised): 1.7 min (bands at 29 k-points) and 3.0 min (bands at 89 k-points) on 16 vCPUs (Intel Xeon).", "Together these used 2.5 vCPU-hours."]}}